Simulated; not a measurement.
{"formula": "AsTeSe2", "space_group": "P1", "property": "lattice thermal conductivity", "of": {"temperature_K": 300}, "method": {"name": "harmonic phonons by finite displacements in r²SCAN+rVV10", "program": "Our DFT code for the forces and phonopy 4.13 for the interpolation, with our own scripts for the force constants and sums", "known_error": "In our tests of r²SCAN, 11 of 136 crystals with a measured structure had an imaginary mode, and in 7 crystals whose lowest mode was at 20i to 73i cm⁻¹, VASP's lay within 9 cm⁻¹ of it."}, "notes": ["Wavevectors q are in the reciprocal axes of the conventional cell.", "The values leave out spin–orbit coupling.", "The remaining notes are on the crystal's structure and ground state.", "Without spin–orbit coupling, a narrow gap in r²SCAN+rVV10 of a compound of Sb, Te, Hg or Tl can be too wide as well as too narrow."], "caution": "The crystal's structure or ground state is in some doubt; see the notes after the results.", "structure": {"cell": {"a": 4.731, "b": 6.494, "c": 9.32, "alpha": 83.84, "beta": 103.87, "gamma": 113.53}, "sites": [["As", "1a", 0, 0, 0], ["As", "1a", 0.3457, 0.4919, 0.7896], ["Te", "1a", 0.1882, 0.0903, 0.4046], ["Te", "1a", 0.127, 0.4928, 0.3755], ["Se", "1a", -0.1098, 0.4771, 0.5986], ["Se", "1a", 0.0659, 0.3917, -0.0098], ["Se", "1a", 0.5315, 0.8936, 0.8015], ["Se", "1a", 0.7211, 0.8827, 0.1993]], "relaxed_in": "r²SCAN+rVV10", "starting_structure": "a calculated one from the Alexandria database"}, "values": {"conductivity_W_per_m_K": null}, "ground_state": {"method": "r²SCAN+rVV10", "program": "our DFT code", "energy_above_hull_meV_per_atom": 67, "magnetic_order": "none"}, "notes_on_the_results": {"notes": ["No conductivity was calculated, since the Boltzmann equation needs every phonon to be real.", "There are imaginary modes at 2 of the 8 wavevectors that were calculated. The lowest calculated mode is 12i cm⁻¹ at q = (1/2, 1/2, 0). It has 54% of its kinetic energy on Se and 40% on As. So the crystal would probably distort at 0 K, unless zero-point motion prevents it. Heat can make such a structure stable, which harmonic phonons can't show.", "The remaining notes are on the crystal's structure and ground state.", "The crystal's relaxation moved far from the starting structure."]}, "run_times": {"this_property": ["Our DFT code, r²SCAN+rVV10 single point, 226 runs: from 11 s (8 atoms, 128 k-points) to 55 s (16 atoms, 64 k-points) on 16 vCPUs, summing to 1.7 h.", "Our DFT code, r²SCAN DFPT permittivity and Born charges with their ground state (8 atoms, 105 k-points, further k-points of its own for the field's response): 82 s on 16 vCPUs (AMD EPYC).", "phonopy, phonon spectrum and thermal properties from given force constants (8 atoms): 3 s on 4 vCPUs (AMD EPYC).", "phonopy, phonon density of states from given force constants (8 atoms): 2 s on 4 vCPUs (AMD EPYC).", "Together these used 27 vCPU-hours."]}}